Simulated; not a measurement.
{"molecule": "Mg(O2CH)", "what": "The cross section and rate for the ionisation of (formato)magnesium by electrons, with its polarisability, in the gas", "formula": "CHMgO2", "ligands": {"O2CH": "formato"}, "about": "Each species is calculated as one molecule in vacuum, in its lowest form found. Molecules are chosen to fill series, and some have never been made.", "series": ["The ions of M(O2CH), in the gas", "The ions of MgX, in the gas"], "method": {"structure": "The lowest form found of the neutral, a doublet, from starts that the learned potential OrbMol-v2 proposed. It was relaxed in ωB97X-D3(BJ), in PySCF.", "cross_section": "The binary-encounter-Bethe (BEB) model of Kim and Rudd (Phys. Rev. A 50, 3954), a formula with no fitted constant, on the binding and kinetic energies of Hartree–Fock orbitals from PySCF 2.15.1. Those are in def2-TZVP. The level with the largest share (96%) of the orbital that ωB97X-D3(BJ)'s ion lacks is moved to ωB97M-V's vertical ionisation energy, as is any that lies above that, and the others keep Hartree–Fock's energies, which are often too deep. The rates depend strongly on those levels, so they're rougher than the peak. It's the total over all the ions that a collision gives, but leaves out excitation followed by autoionisation. Orbitals of like energies are listed together. Atoms beyond Ne have that basis uncontracted, and SBKJC core potentials, after Huo and Kim (Chem. Phys. Lett. 319, 576). Ionisation from those cores is left out.", "on_G₀W₀'s_levels": "The same sum, on ωB97X-D3(BJ)'s orbitals in that basis, with their binding energies from PySCF's G₀W₀ (density-fitted, by analytic continuation), and with no level moved. Each estimates a band of the photoelectron spectrum, without spin–orbit coupling, though beyond about 20 eV a real band often breaks up into satellites. Levels that DFT puts deeper than 40 eV only keep DFT's energies, and are marked so. A level's make-up is Löwdin's, in the free atoms' orbitals. Each spin has levels of its own, which only roughly stand for the ion's multiplets.", "dipole_and_polarisability": "ωB97M-V without its VV10 term, in PySCF, with all electrons in x2c-TZVPPall and diffuse functions. The polarisability is the electronic part alone, from the dipole in small static fields."}, "checks_against_measurements": ["On 13 measured peak cross sections of main-group molecules (etchants, CO2 and halides of Si, Ga, Ge and Sn), BEB on Hartree–Fock's levels is off by a mean of 1.54 Å² (20.6%), and it misses the limits that were set beforehand (20% in values, 50% in their differences, and 85% of those with the right sign). Its mean signed error is -9.8%, and its largest is 3.71 Å². Its differences between related molecules are 38% off, and 10 of the 11 that are clearly not zero have the right sign. On those 13, BEB on G₀W₀'s levels is off by 22.7%, and misses the limits too. On 7 more (alcohols, oxides of nitrogen and C2H2), which are too few to judge, the two are off by 12.5% and 20.6%, or 16.1% and 19.5% with a rough value for SiMe4.", "The rates, and the cross sections away from the peak, aren't checked.", "On 240 measured photoelectron bands up to 20 eV, of 50 small closed-shell molecules with no metal (matched in order), G₀W₀ is off by a mean of 0.24 eV (1.6%) and at most 1.0 eV, which passes the limit of 3% that was set beforehand. On 58 measured first bands of closed shells, many with heavy atoms, G₀W₀ is off by a mean of 0.15 eV (1.3%) and at most 0.5 eV, which passes the limit of 3% that was set beforehand. Radicals' aren't checked.", "On 16 measured polarisabilities (of hydrides, halides, three metallocenes and OsO4), ωB97M-V is off by a mean of 0.31 Å³ (3.6%), which passes the limit of 6% that was set beforehand, as do its trends. It had no case like this one, so this counts as unchecked."], "vertical_ionisation_energy_eV": {"ωB97M-V": 6.99, "PBE0-D3(BJ)": 7.21, "r²SCAN-D4": 7.17, "B2GP-PLYP-D3(BJ)": 7.14, "CCSD(T)": 7.1}, "Hartree–Fock_orbitals_[binding_eV,kinetic_eV,electrons]": [[7.2, 7.9, 1, "moved to the ionisation energy"], [12.6, 60.6, 2], [13.3, 66.0, 2], [13.7, 51.7, 2], [16.8, 45.9, 2], [18.1, 61.5, 2], [19.3, 56.1, 2], [22.7, 48.3, 2], [36.2, 77.2, 2], [39.4, 67.5, 2], [309.9, 436.1, 2], [559.4, 794.4, 4]], "BEB_cross_section_Å²": {"8 eV": 0.321, "10 eV": 0.915, "12 eV": 1.37, "15 eV": 2.09, "20 eV": 3.33, "30 eV": 5.21, "50 eV": 6.71, "70 eV": 7.05, "100 eV": 6.89, "200 eV": 5.59, "500 eV": 3.37, "1000 eV": 2.07}, "its_peak": {"eV": 74, "Å²": 7.06}, "BEB_rate_coefficient_for_Maxwellian_electrons_m³_per_s": {"kT = 2 eV": {"value": 9.1e-16, "with_the_methods'_highest_and_lowest_ionisation_energies": [7.7e-16, 9.1e-16]}, "kT = 3 eV": {"value": 4e-15, "with_the_methods'_highest_and_lowest_ionisation_energies": [3.6e-15, 4e-15]}, "kT = 5 eV": {"value": 1.6e-14, "with_the_methods'_highest_and_lowest_ionisation_energies": [1.5e-14, 1.6e-14]}, "kT = 10 eV": {"value": 6e-14, "with_the_methods'_highest_and_lowest_ionisation_energies": [5.7e-14, 6e-14]}}, "on_G₀W₀'s_levels": {"G₀W₀_levels_[binding_eV,kinetic_eV,electrons,make-up]": [[7.3, 10.0, 1, "76% Mg 3s"], [11.7, 65.4, 4, "99% O 2p"], [12.5, 51.9, 2, "68% O 2p"], [15.5, 45.6, 2, "61% O 2p, 37% C 2p"], [16.3, 62.9, 2, "76% O 2p"], [17.1, 59.3, 2, "58% O 2p"], [20.4, 46.7, 2, "25% C 2p, 22% O 2p"], [30.6, 78.5, 2, "68% O 2s, 28% C 2p"], [33.7, 67.9, 2, "55% O 2s, 25% C 2s"], [283.2, 435.5, 2, "99% C 1s", "DFT's"], [522.9, 793.8, 4, "100% O 1s", "DFT's"]], "BEB_cross_section_Å²": {"8 eV": 0.18, "10 eV": 0.687, "12 eV": 1.13, "15 eV": 2.07, "20 eV": 3.6, "30 eV": 5.75, "50 eV": 7.49, "70 eV": 7.88, "100 eV": 7.7, "200 eV": 6.23, "500 eV": 3.74, "1000 eV": 2.29}, "its_peak": {"eV": 74, "Å²": 7.89}, "BEB_rate_coefficient_for_Maxwellian_electrons_m³_per_s": {"kT = 2 eV": 7.1e-16, "kT = 3 eV": 3.5e-15, "kT = 5 eV": 1.6e-14, "kT = 10 eV": 6.4e-14}, "agreement": "Its first level, at 7.30 eV, is 4% above ωB97M-V's vertical ionisation energy. Its peak is 12% above that on Hartree–Fock's levels, and its rate at kT = 3 eV is 12% below theirs."}, "in_ωB97M-V": {"dipole_moment_D": 0.4, "mean_polarisability_Å³": 9.85}, "atoms_in_ωB97X-D3(BJ)_Å": "Mg 0.000 0.000 0.000; O 0.035 1.858 -0.872; C -0.454 1.311 -1.900; O -0.706 0.074 -1.931; H -0.666 1.926 -2.787", "run_times": ["ωB97X-D3(BJ) relaxations of a neutral species, with its vibrations, and its single points in four functionals and with spin–orbit coupling, and its ions at that structure, its Hartree–Fock orbitals and its dipole in small fields, in PySCF (5 atoms): 185 s on 4 vCPUs (AMD EPYC).", "ωB97X-D3(BJ) single points of a neutral and its cation, with the neutral's Hartree–Fock orbitals and G0W0 levels, in PySCF (5 atoms): 19 s on 4 vCPUs (AMD EPYC)."]}